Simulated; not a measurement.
{"formula": "Sc6IrBi2", "space_group": "P-62m", "property": "plasma frequency and Fermi velocity", "method": {"name": "r²SCAN", "program": "The DFT code and BoltzTraP2 26.3.1", "known_error": "In our tests on 28 metals, its plasma frequencies missed the measured ones by 13% in the median and were mostly too high, most of all in the magnets Fe and FeSn, at 1.7 and 2.6 times the measured."}, "notes": ["BoltzTraP2 interpolated the bands from 108 irreducible k-points. The sums over the Fermi surface are at 300 K, without spin–orbit coupling. The plasma frequency is Drude's, unscreened. All electrons are taken to have one mean free path λ, which isn't calculated. Correlations that make electrons heavier are left out.", "These are the figures of the magnetic order that is given, and can change much with that order."], "caution": "The crystal's structure or ground state is in some doubt; see the notes after the results.", "structure": {"cell": {"a": 7.794, "c": 3.987}, "sites": [["Sc", "3f", 0.385, 0, 0], ["Sc", "3g", 0.7654, 0, 0.5], ["Ir", "1a", 0, 0, 0], ["Bi", "2d", "1/3", "2/3", 0.5]], "relaxed_in": "r²SCAN", "starting_structure": "a calculated one from the Alexandria database"}, "values": {"plasma_frequency_eV": 1.72, "rms_fermi_velocity_1e5_m_per_s": 2.22, "resistivity_times_mean_free_path_1e-16_ohm_m2": 40.1, "lowest_plasma_frequency_eV": 1.21, "highest_plasma_frequency_eV": 2.44, "resistivity_times_mean_free_path_along_best_axis_1e-16_ohm_m2": 20.4, "resistivity_times_mean_free_path_along_worst_axis_1e-16_ohm_m2": 77.6, "spin_polarisation_of_current_percent": 72}, "ground_state": {"method": "r²SCAN", "program": "dft", "energy_above_hull_meV_per_atom": 1, "magnetic_order": "ferromagnetic"}, "notes_on_the_results": {"notes": ["The plasma frequency is 1.21 eV in the ab plane and 2.44 along c, with a root mean square of 1.72.", "The resistivity times λ is 77.6 × 10⁻¹⁶ Ω m² in the ab plane and 20.4 along c, with a harmonic mean of 40.1.", "The mean plasma frequency is 1.60 eV for the majority spin and 0.64 eV for the minority spin, which add in squares. In these sums the two spins have 0.38 and 0.15 states per eV and atom, with root-mean-square velocities of 2.44 and 1.55 × 10⁵ m/s. With one relaxation time, the current's spin polarisation is 72%, in favour of the majority spin.", "The remaining notes are on the crystal's structure and ground state.", "DFT often gives a metal weak moments that the real one lacks, so this one's may not be real."]}, "run_times": {"this_property": ["r²SCAN single point with band energies, 3 runs (9 atoms, 624 k-points, spin-polarised): from 34 s (bands at 49 k-points) to 67 s (bands at 320 k-points) on 16 vCPUs (AMD EPYC), summing to 2.3 min.", "BoltzTraP2, band interpolation and Boltzmann transport, 2 runs (9 atoms, 13 bands): 5 s (49 irreducible k-points) and 6 s (108 irreducible k-points) on 4 vCPUs (AMD EPYC).", "Together these used 37 vCPU-minutes."]}}